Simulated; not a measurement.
{"series": "Knocking atoms off a rearranged form of bare monoclinic HfO₂(001), then modified (O replaced by 2 F: 1 in the cell, or 0.9 per nm²), along the normal", "what_changes": "the kicked atoms", "about": "These values are gathered from the members' own records, and the series may have further members that aren't given here. A pair of members is compared in the methods that have both. The methods disagree on it if two put it in opposite orders, each by more than any stated margin, and it's otherwise too close to tell if one is within that margin. Signs are counted likewise. A percentage is null where the mean size is within the margin. Agreement between methods doesn't show that they're right.", "quantities": [{"quantity": "the least kick that takes it off, in eV", "methods_and_checks": ["Molecular dynamics in r²SCAN in VASP, on few k-points, with each threshold found to within 3%. Where surfaces are compared, each has one site, chosen for its few bonds to the host, and beside a foreign atom if any is. It needn't be the easiest site. A group's atoms all get the same velocity, and the threshold for a recoil of just one of them could be quite different. A sample was searched again in other functionals. Three thresholds in r²SCAN were checked against electron-beam damage. A threshold's largest part is the energy to free an atom, which was checked by 24 elements' cohesive energies, without zero-point or spin–orbit terms. In r²SCAN those are a mean of 0.36 eV (6%) off, and the differences between elements 0.51 eV (25%), of which 94% have the right sign. The three thresholds meet the marks that were set beforehand, and those differences miss theirs, of 20%. Neither check has a surface of this sort, so it's unchecked."], "members": [{"member": "F from atom 96, with 2 bonds to Hf", "note": "Its own record lists doubts.", "r²SCAN": 8.36}, {"member": "Hf from atom 82, with 7 bonds to F and O", "note": "HfFO₂ leaves. After a weaker kick it comes back while moving fast sideways, and might then bounce off.", "r²SCAN": 22.7}, {"member": "Hf from atom 85, with 6 bonds to F and O", "note": "HfFO₂ leaves. Its own record lists doubts.", "r²SCAN": 17.5}, {"member": "HfF from atom 82, with 7 bonds to Hf and O", "note": "HfFO₂ leaves.", "r²SCAN": 23.5}, {"member": "HfF from atom 85, with 6 bonds to Hf and O", "note": "HfFO₂ leaves. After a weaker kick it comes back while moving fast sideways, and might then bounce off. Its own record lists doubts.", "r²SCAN": 18.6}]}, {"quantity": "the frozen removal energy, in eV", "methods_and_checks": ["In VASP, on few k-points. The energy to take the kicked atoms far away with every atom frozen, theirs and the slab's, as single points on the r²SCAN structure. The slab and the free atoms are each neutral, and each the lowest that a few starting spins led to. The other methods start from r²SCAN's electronic states, and only rVV10 has long-range dispersion. Nothing relaxes, so it's more than a desorption energy. It can't be measured."], "members": [{"member": "F from atom 96, with 2 bonds to Hf", "note": "Its own record lists doubts.", "r²SCAN": 7.38, "r²SCAN+rVV10": 7.44, "PBEsol": 7.62, "RPBE": 6.93, "HSE06": 7.16}, {"member": "Hf from atom 82, with 7 bonds to F and O", "r²SCAN": 25.31, "r²SCAN+rVV10": 25.65, "PBEsol": 25.51, "RPBE": 23.04, "HSE06": 25.16}, {"member": "Hf from atom 85, with 6 bonds to F and O", "note": "Its own record lists doubts.", "r²SCAN": 24.8, "r²SCAN+rVV10": 25.12, "PBEsol": 25.07, "RPBE": 22.57, "HSE06": 24.74}, {"member": "HfF from atom 82, with 7 bonds to Hf and O", "r²SCAN": 23.12, "r²SCAN+rVV10": 23.51, "PBEsol": 23.06, "RPBE": 20.46, "HSE06": 22.94}, {"member": "HfF from atom 85, with 6 bonds to Hf and O", "note": "Its own record lists doubts.", "r²SCAN": 22.39, "r²SCAN+rVV10": 22.77, "PBEsol": 22.39, "RPBE": 19.86, "HSE06": 22.27}], "agreement": {"margin": 0.1, "all methods": {"on_each_member's_sign": {"agree": 5, "disagree": 0}, "on_each_pair's_order": {"agree": 10, "disagree": 0}}, "r²SCAN+rVV10 against r²SCAN": {"on_each_member's_sign": {"agree": 5, "disagree": 0}, "on_each_pair's_order": {"agree": 10, "disagree": 0}, "mean_difference": 0.298, "mean_absolute_difference_as_percent_of_the_mean_size": 1.4, "mean_absolute_difference_in_changes_between_members_as_percent_of_their_mean_size": 1.9}, "PBEsol against r²SCAN": {"on_each_member's_sign": {"agree": 5, "disagree": 0}, "on_each_pair's_order": {"agree": 10, "disagree": 0}, "mean_difference": 0.13, "mean_absolute_difference_as_percent_of_the_mean_size": 0.7, "mean_absolute_difference_in_changes_between_members_as_percent_of_their_mean_size": 2.4}, "RPBE against r²SCAN": {"on_each_member's_sign": {"agree": 5, "disagree": 0}, "on_each_pair's_order": {"agree": 10, "disagree": 0}, "mean_difference": -2.03, "mean_absolute_difference_as_percent_of_the_mean_size": 9.8, "mean_absolute_difference_in_changes_between_members_as_percent_of_their_mean_size": 12.3}, "HSE06 against r²SCAN": {"on_each_member's_sign": {"agree": 5, "disagree": 0}, "on_each_pair's_order": {"agree": 10, "disagree": 0}, "mean_difference": -0.146, "mean_absolute_difference_as_percent_of_the_mean_size": 0.7, "mean_absolute_difference_in_changes_between_members_as_percent_of_their_mean_size": 1.0}}}]}